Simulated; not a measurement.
{"material": "Al0.75Sc0.25N with Ga on 8.33% of the cation sites, stress-free", "series": ["Wurtzites with 4 Ga on cation sites, in a cell of 48 formula units, stress-free: the host changes", "Al0.75Sc0.25N with 4 X on cation sites, in a cell of 48 formula units, stress-free: the element X changes", "Al0.75Sc0.25N with n Ga on cation sites, in a cell of 48 formula units, stress-free: the number n changes"], "method": "Plane-wave PAW DFT in our DFT code, with static nuclei, in a neutral periodic cell of 48 formula units, Al32Sc12Ga4N48. Structures were searched with the learned potential PET-MAD, which also proposed the steps, and relaxed on r²SCAN+rVV10's forces at the k-point (¼, ¼, ¼). Values in r²SCAN, PBEsol and LDA are each relaxed again in that functional, on its own lattice, and HSE06's are single points on the r²SCAN+rVV10 structures. Energies, gaps and charges are taken on four k-points that include Γ, after a search for lower electronic states, which also tries spin in the main method, and in the others if the gap is narrow. A gap is between the last filled and the first empty level there, a defect's included. The smooth cutoff is centred at 570 eV, or 510 eV in HSE06. The cell's size and c/a are free, and it keeps its hexagonal shape. The cations are in one fixed quasi-random arrangement. Coordinations are Hoppe's effective ones, with their weighted bond lengths. The dopants' and vacancies' sites aren't searched again in the reversed state, so it can differ in energy. Uniform reversal is a climbing elastic band on which the columns of atoms along c are held in step. The atoms are otherwise free. A barrier is its top over the starting state. That top wasn't tested for a second unstable direction, so a lower way may lie beside it. The polarisation is half the charge that a reversal moves along c, by Berry phases. Those phases, and the images' and the reversed state's energies, are at (¼, ¼, ¼). The steepest slope is the field along c at which the band's own path would run downhill throughout. Nothing is relaxed in a field, so it only estimates the intrinsic coercive field. Real films switch by nuclei and moving walls, at lower fields. The free path holds no atoms, and its barrier depends on the cell's size. It was searched with PET-MAD, on which its way between the saddles rests. The other methods have only the saddle that is highest in the main one.", "known_errors": ["The checks against measurements give mean differences, for r²SCAN+rVV10 unless another method is named. Our marks were set beforehand. A value's is in brackets, and changes between compositions or stresses have to be within 50% of their size, with 80% going the right way.", "The polarisation, against the remanent one of AlScN, AlBN, AlYN, AlGdN, GaScN and ZnMgO films: 7% off on 15 values (mark 10%); the changes are 37% off; 6 of 6 go the right way. This met our marks.", "The steepest slope of a uniform reversal's energy against its polarisation, in stress-free cells, against alloy films' coercive fields: 4.0 times as large on 9 values (mark 50%). This missed our marks. In clamped AlScN it's 6 times. Films switch by nuclei and moving walls.", "That slope's relative changes, against those of coercive fields: the changes are 39% off; 12 of 14 go the right way. This met our marks.", "Barriers have no measured values. Other dopants weren't checked, nor the effects of vacancies.", "VASP's r²SCAN+rVV10 differs by 1% on 6 barriers (of 228 meV per formula unit on average).", "In undoped crystals, on 24 barriers (of 409 meV per formula unit on average), the differences from the RPA are 3% for r²SCAN+rVV10, 4% for r²SCAN, 8% for PBEsol, 4% for LDA and 2% for HSE06.", "The free path is searched twice, the second time harder, and the lower sound one is kept. ", "Our DFT code warns that the Berry phases' mesh is coarse, but 2×2×4 k-points changed 7 polarisations by 0.2% at most.", "Another quasi-random arrangement of the dopants changed 12 uniform barriers by 4% on average, and 19 meV per formula unit at most."], "starting_state": {"r²SCAN+rVV10": {"a_A": 3.224, "c_A": 5.026, "c_over_a": 1.559, "mean_u": 0.3895, "least_and_most_buckling_of_a_column_A": [0.35, 0.64], "volume_per_cation_site_A3": 22.62, "by_element": {"Al": {"coordination": 4.0, "bond_A": 1.901, "bader_charge_e": 2.5}, "Ga": {"coordination": 4.0, "bond_A": 1.956, "bader_charge_e": 1.64}, "Sc": {"coordination": 4.0, "bond_A": 2.073, "bader_charge_e": 1.89}, "N": {"coordination": 3.8, "bond_A": 1.934, "bader_charge_e": -2.27}}}, "gap_eV": {"r²SCAN+rVV10": 3.94, "HSE06": 4.82}}, "uniform_reversal": {"by the layered hexagonal structure": {"motion": "Each buckled layer flattens, and buckles the other way.", "barrier_meV_per_formula_unit": {"r²SCAN+rVV10": 139.5, "r²SCAN": 149.6, "PBEsol": 106.4, "LDA": 101.2, "HSE06": 138.5}, "polarisation_uC_per_cm2": {"r²SCAN+rVV10": 118.1, "r²SCAN": 118.4, "PBEsol": 117.2, "LDA": 118.4}, "steepest_slope_as_a_field_there_and_back_MV_per_cm": {"r²SCAN+rVV10": [19.2, 18.3], "r²SCAN": [20.3, 19.5], "PBEsol": [15.3, 14.7], "LDA": [15.1, 14.4]}, "reversed_state's_energy_meV_per_formula_unit": {"r²SCAN+rVV10": 5.3, "r²SCAN": 5.3, "PBEsol": 4.5, "LDA": 4.7}, "r²SCAN+rVV10": {"anions'_mean_travel_against_the_cations_A": 1.111, "effective_charge_of_an_anion_over_that_travel_e": -3.0, "images": {"charge_switched_uC_per_cm2": [0.0, 7.5, 18.9, 35.6, 59.6, 92.0, 120.6, 145.2, 177.0, 200.8, 217.4, 228.7, 236.3], "energy_meV_per_formula_unit": [0.0, 9.1, 37.6, 81.2, 122.9, 138.7, 137.0, 139.1, 122.9, 82.4, 40.9, 13.9, 5.3], "largest_force_left_eV_per_A": 0.05}}, "top": {"r²SCAN+rVV10": {"a_A": 3.381, "c_A": 4.343, "c_over_a": 1.285, "mean_u": 0.5231, "least_and_most_buckling_of_a_column_A": [-0.11, -0.07], "volume_per_cation_site_A3": 21.49, "by_element": {"Al": {"coordination": 4.3, "bond_A": 1.952, "bader_charge_e": 2.51}, "Ga": {"coordination": 4.2, "bond_A": 1.983, "bader_charge_e": 1.7}, "Sc": {"coordination": 4.8, "bond_A": 2.104, "bader_charge_e": 1.88}, "N": {"coordination": 4.3, "bond_A": 1.985, "bader_charge_e": -2.29}}}, "gap_eV": {"r²SCAN+rVV10": 2.31, "HSE06": 3.17}}}}, "lowest_free_path_found": {"search": "PET-MAD relaxed 10 paths, towards 1 reversed state. The one that was kept, by its r²SCAN+rVV10 top, began as the route by the layered hexagonal structure, taken by single columns. It has 22 high summits in PET-MAD, of which r²SCAN+rVV10 refined 1.", "barrier_meV_per_formula_unit": {"r²SCAN+rVV10": 75.2, "r²SCAN": 72.9, "PBEsol": 71.5, "LDA": 73.8, "HSE06": 72.1}, "r²SCAN+rVV10": {"barrier_eV_per_cell": 3.61, "barrier_over_the_lowest_uniform_one": 0.54, "columns_at_the_top": {"under a fifth of the way": 14, "on their way": 1, "over four fifths of the way": 9}}, "top": {"r²SCAN+rVV10": {"a_A": 3.244, "c_A": 5.022, "c_over_a": 1.548, "mean_u": 0.4771, "least_and_most_buckling_of_a_column_A": [-0.64, 0.63], "volume_per_cation_site_A3": 22.88, "by_element": {"Al": {"coordination": 3.9, "bond_A": 1.895, "bader_charge_e": 2.5}, "Ga": {"coordination": 4.0, "bond_A": 1.954, "bader_charge_e": 1.65}, "Sc": {"coordination": 4.0, "bond_A": 2.079, "bader_charge_e": 1.89}, "N": {"coordination": 3.8, "bond_A": 1.931, "bader_charge_e": -2.27}}}, "gap_eV": {"r²SCAN+rVV10": 3.17, "HSE06": 4.03}}}, "changes": {"from": "AlN with Sc on 25% of the cation sites, stress-free", "the barrier to uniform reversal by the layered hexagonal structure, in meV per formula unit": {"r²SCAN+rVV10": 22.1, "r²SCAN": 22.8, "PBEsol": 21.0, "LDA": 21.4, "HSE06": 23.2, "methods_agree_on_the_sign": "yes"}, "the barrier on the lowest free path found, in meV per formula unit": {"r²SCAN+rVV10": 0.0, "r²SCAN": -0.3, "PBEsol": 0.1, "LDA": 0.4, "HSE06": -0.2, "methods_agree_on_the_sign": "too close to tell"}, "the polarisation that reverses by the layered hexagonal structure, in μC/cm²": {"r²SCAN+rVV10": 1.2, "r²SCAN": 1.1, "PBEsol": 1.6, "LDA": 1.8, "methods_agree_on_the_sign": "yes"}}, "r²SCAN+rVV10_structure_at_the_top_by_the_layered_hexagonal_structure": {"cell_A": [[10.142, 0.0, 0.0], [0.0, 11.711, 0.0], [0.0, 0.0, 8.687]], "fractional_positions": {"Al": "0.9965 0.0045 0.9650; 0.1564 0.2532 0.9726; 0.9972 0.1637 0.2170; 0.1634 0.4144 0.2161; 0.9959 0.0024 0.4668; 0.1569 0.2498 0.4592; 0.9955 0.1661 0.7147; 0.9982 0.4984 0.9653; 0.1584 0.9217 0.2205; 0.9969 0.5016 0.4651; 0.1583 0.7525 0.4650; 0.9953 0.6670 0.7141; 0.1580 0.9181 0.7115; 0.3277 0.1709 0.2163; 0.4997 0.4136 0.2179; 0.5045 0.2479 0.4620; 0.3298 0.4966 0.9666; 0.5059 0.7472 0.9602; 0.5035 0.9187 0.2187; 0.5061 0.7531 0.4717; 0.5068 0.9164 0.7137; 0.8367 0.2487 0.9624; 0.6722 0.1621 0.2257; 0.6723 0.9975 0.4641; 0.8347 0.2465 0.4694; 0.6720 0.1618 0.7083; 0.8352 0.7508 0.9586; 0.8405 0.9177 0.2216; 0.6703 0.4999 0.4685; 0.8383 0.7529 0.4722; 0.6756 0.6720 0.7096; 0.8374 0.9178 0.7101", "Ga": "0.1562 0.4147 0.7142; 0.9985 0.6685 0.2157; 0.8375 0.4153 0.7116; 0.6724 0.5045 0.9649", "Sc": "0.1562 0.7519 0.9699; 0.3299 0.9977 0.9697; 0.5064 0.2492 0.9774; 0.3332 0.9984 0.4664; 0.3274 0.1716 0.7179; 0.5092 0.4162 0.7207; 0.3355 0.6672 0.2191; 0.3287 0.4921 0.4686; 0.3322 0.6716 0.7171; 0.6751 0.9957 0.9701; 0.8335 0.4119 0.2208; 0.6710 0.6700 0.2223", "N": "0.9984 0.0037 0.2309; 0.1587 0.2486 0.2254; 0.9988 0.1645 0.4789; 0.1489 0.4095 0.4692; 0.9977 0.0034 0.7261; 0.1483 0.2530 0.7324; 0.9959 0.1671 0.9780; 0.1616 0.4176 0.9856; 0.0081 0.5054 0.2286; 0.1587 0.7591 0.2327; 0.9988 0.6646 0.4849; 0.1518 0.9146 0.4759; 0.9986 0.5040 0.7277; 0.1519 0.7572 0.7237; 0.9843 0.6583 0.9694; 0.1514 0.9244 0.9821; 0.3327 0.0016 0.2269; 0.5022 0.2457 0.2330; 0.3290 0.1805 0.4711; 0.5120 0.4100 0.4760; 0.3317 0.9890 0.7245; 0.5140 0.2407 0.7262; 0.3199 0.1756 0.9847; 0.5014 0.4261 0.9836; 0.3320 0.4858 0.2247; 0.5023 0.7616 0.2350; 0.3319 0.6763 0.4769; 0.5134 0.9145 0.4794; 0.3236 0.4928 0.7327; 0.5150 0.7547 0.7230; 0.3427 0.6626 0.9755; 0.5023 0.9051 0.9792; 0.6707 0.9972 0.2338; 0.8352 0.2373 0.2360; 0.6685 0.1628 0.4734; 0.8349 0.4147 0.4775; 0.6725 0.9991 0.7213; 0.8321 0.2455 0.7212; 0.6827 0.1686 0.9857; 0.8375 0.4118 0.9744; 0.6564 0.4953 0.2369; 0.8442 0.7591 0.2359; 0.6715 0.6676 0.4818; 0.8361 0.9181 0.4779; 0.6807 0.5108 0.7214; 0.8360 0.7551 0.7203; 0.6719 0.6722 0.9713; 0.8487 0.9091 0.9791"}}, "run_times": ["one route's r²SCAN+rVV10 relaxations and elastic bands in our DFT code, with starts and steps from PET-MAD (96 atoms): 1,399 s on 8 vCPUs (Intel Xeon).", "a search for paths with PET-MAD, and its r²SCAN+rVV10 saddles in our DFT code, 2 runs (96 atoms): 2,719 to 3,821 s each on 16 vCPUs (AMD EPYC, Intel Xeon).", "r²SCAN+rVV10 single points in our DFT code, with a search for lower electronic states and Bader charges (96 atoms): 282 s on 16 vCPUs (AMD EPYC).", "the phases, bands and saddle relaxed again in r²SCAN, in our DFT code, with steps from PET-MAD (96 atoms): 1,199 s on 8 vCPUs (Intel Xeon).", "r²SCAN single points in our DFT code, with a search for lower electronic states (96 atoms): 258 s on 16 vCPUs (Intel Xeon).", "the phases, bands and saddle relaxed again in PBEsol, in our DFT code, with steps from PET-MAD (96 atoms): 360 s on 8 vCPUs (AMD EPYC).", "PBEsol single points in our DFT code, with a search for lower electronic states (96 atoms): 104 s on 16 vCPUs (Intel Xeon).", "the phases, bands and saddle relaxed again in LDA, in our DFT code, with steps from PET-MAD (96 atoms): 475 s on 8 vCPUs (AMD EPYC).", "LDA single points in our DFT code, with a search for lower electronic states (96 atoms): 61 s on 16 vCPUs (AMD EPYC).", "HSE06 single points in our DFT code, with a search for lower electronic states (96 atoms): 1,586 s on 16 vCPUs (AMD EPYC 9755).", "r²SCAN+rVV10 single points in our DFT code, with a search for lower electronic states and Berry phases (96 atoms): 382 s on 16 vCPUs (Intel Xeon 6975P-C).", "r²SCAN single points in our DFT code, with a search for lower electronic states and Berry phases (96 atoms): 987 s on 16 vCPUs (Intel Xeon).", "PBEsol single points in our DFT code, with a search for lower electronic states and Berry phases (96 atoms): 116 s on 16 vCPUs (Intel Xeon).", "LDA single points in our DFT code, with a search for lower electronic states and Berry phases (96 atoms): 114 s on 16 vCPUs (AMD EPYC 9755)."]}